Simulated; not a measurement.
{"material": "amorphous Si₅₆Al₄₄ oxynitride with 47% N", "family": "silicate glasses and oxynitrides", "design": {"base": "Si", "second": "Al", "second_percent": 44, "third": null, "third_percent": 0, "fourth": null, "fourth_percent": 0, "nitrogen": 47}, "nominal_atomic_percent": {"Al": 18.02, "N": 27.75, "O": 31.29, "Si": 22.94}, "method": "One cell of this glass, which learned potentials quenched from the melt and DFT then relaxed. One cell's values scatter about the glass's. Springs kept the hot anions from pairing. So fast a quench leaves more disorder than a real glass has, and the composition may really crystallise or unmix. VASP then calculated the cells in r²SCAN+rVV10 at one k-point, without spin. A cell counts as relaxed if no force is over 0.15 eV/Å. A learned potential proposes how the ions follow a strain or a field, and directions in which it slides are pinned. That can leave one cell's modulus a fifth too high. The moduli are Voigt's averages, an upper bound. Neighbours are counted within 1.32 times the cation's usual distance to its three nearest anions, and their means are over the cations. The mean bond length averages each kind of bond's median. The formation energy is from the elements' crystals and molecules, whose runs had their own cutoff and k-meshes, with no correction. The electrons' responses are plain r²SCAN's. The spectrum is of independent electrons on a finer mesh, with the empty bands raised by HSE06's shift. Tauc's line is fitted where α is 30,000 to 200,000 per cm, and no gap is given where it ends well below the cells' lowest transitions. The index is at 633 nm, from ε∞ in a finite field, with that spectrum's dispersion.", "check_against_measurements": {"summary": "Against measurements on dense films and bulk glasses of oxides and oxynitrides, this method's mean error, and its root-mean-square error in a change, were: density 1% low and 5% (45 cases); Young's modulus 18% low and 21% (29 cases); index 1% high and 3% (34 cases); dielectric constant κ 3% low and 37% (76 cases); Tauc gap 13% low and 23% (31 cases, and 1 with no value). Over amorphous materials of all sorts, they were 1% high and 2% for 50 bond lengths, and 1% high and 13% for 53 coordination numbers. No formation energy or thermal conductivity was compared.", "properties": {"density": {"bar": "met", "least_change_taken_as_resolved": "12%"}, "Young's modulus": {"bar": "missed, with an error in a change of 21% (23% among films), against a bar of 11% and 64% for predicting no change", "least_change_taken_as_resolved": "26%"}, "refractive index": {"bar": "missed, with an error in a change of 4.1% among films, against a bar of 3.5% and 19% for predicting no change", "least_change_taken_as_resolved": "7%"}, "dielectric constant κ": {"bar": "missed, with an error in a change of 37% (45% among films), against a bar of 15% and 90% for predicting no change", "least_change_taken_as_resolved": "57%"}, "Tauc gap": {"bar": "missed, with an error in a change of 23%, against a bar of 9% and 39% for predicting no change", "least_change_taken_as_resolved": "26%"}, "mean bond length": {"bar": "missed, with an error in a change of 2.7% among films, against a bar of 2% and 22% for predicting no change", "least_change_taken_as_resolved": "4%"}, "mean coordination number": {"bar": "missed, with an error in a change of 13% (15% among films), against a bar of 10% and 69% for predicting no change", "least_change_taken_as_resolved": "17%"}}}, "atoms_in_the_cell": {"Al": 18, "N": 28, "O": 31, "Si": 23}, "density_g_per_cm3": 2.825, "youngs_modulus_gpa": 144.573, "mean_coordination": 4.122, "mean_bond_length_angstrom": 1.765, "formation_energy_ev_per_atom": -2.068, "static_dielectric_constant": 7.334, "refractive_index": 1.79, "tauc_gap_ev": 5.012, "bulk_modulus_gpa": 104.109, "shear_modulus_gpa": 56.984, "electronic_dielectric_constant": 3.133, "hse06_gap_between_levels_at_gamma_ev": 4.076, "failures": [], "structure_from_the_learned_potential": {"cubic_cell_side_angstrom": 10.635, "positions_angstrom": {"Al": [[10.499, 9.165, 10.428], [1.843, 10.143, 1.605], [7.717, 0.503, 9.308], [9.157, 10.088, 4.449], [7.271, 1.61, 3.52], [4.741, 3.588, 3.306], [7.621, 3.983, 4.747], [8.057, 4.643, 1.424], [0.367, 9.42, 7.034], [0.945, 6.843, 5.147], [4.654, 0.009, 6.415], [8.71, 6.824, 3.881], [9.934, 2.216, 7.742], [2.141, 1.922, 4.024], [4.146, 0.314, 3.221], [6.423, 9.429, 4.066], [1.491, 9.436, 4.197], [4.134, 7.929, 4.806]], "N": [[8.266, 8.633, 3.529], [3.314, 1.114, 7.1], [2.206, 0.23, 3.383], [0.632, 2.97, 3.819], [4.178, 2.235, 10.352], [0.507, 6.21, 9.228], [9.535, 4.875, 0.359], [8.205, 1.575, 7.883], [8.972, 5.91, 8.019], [5.467, 9.232, 7.257], [7.252, 7.553, 6.652], [6.838, 8.641, 1.179], [4.571, 6.744, 6.19], [6.712, 4.85, 6.123], [2.091, 9.41, 7.807], [7.605, 6.393, 2.257], [6.239, 0.249, 2.754], [0.273, 10.612, 0.837], [9.938, 2.454, 1.339], [9.785, 7.955, 1.075], [4.621, 9.782, 4.692], [8.272, 0.262, 0.455], [3.204, 7.054, 9.474], [0.072, 9.707, 5.243], [10.226, 3.36, 9.121], [7.671, 10.263, 5.668], [1.604, 8.606, 10.454], [9.073, 1.014, 3.14]], "O": [[0.431, 0.73, 7.574], [4.511, 4.917, 4.354], [3.937, 9.885, 9.596], [5.374, 7.752, 3.35], [5.941, 0.357, 10.548], [2.462, 3.331, 8.35], [4.341, 3.999, 1.711], [1.354, 8.644, 2.545], [2.06, 1.083, 9.551], [10.529, 6.81, 3.519], [7.772, 9.633, 8.482], [10.123, 8.697, 8.618], [2.151, 2.84, 5.69], [0.202, 7.492, 6.635], [6.715, 3.734, 0.652], [2.33, 7.907, 4.77], [10.19, 3.241, 6.339], [6.438, 3.184, 3.534], [3.902, 2.08, 3.684], [4.331, 3.904, 6.734], [5.729, 6.872, 8.772], [5.09, 6.647, 0.812], [4.667, 4.717, 9.835], [8.788, 5.722, 5.214], [7.927, 2.228, 5.174], [1.422, 6.344, 1.212], [1.596, 3.392, 0.25], [5.812, 1.337, 6.43], [1.181, 5.206, 5.443], [3.665, 0.006, 1.358], [8.739, 3.911, 3.169]], "Si": [[7.894, 5.981, 6.644], [2.565, 2.637, 9.82], [9.591, 0.796, 1.37], [4.296, 0.522, 10.538], [9.86, 2.659, 3.005], [9.803, 5.026, 9.283], [10.246, 7.102, 8.111], [7.193, 9.229, 7.042], [0.73, 3.692, 5.369], [5.019, 5.11, 5.875], [10.561, 3.446, 0.157], [6.815, 10.359, 1.179], [5.564, 7.549, 7.283], [1.676, 6.868, 10.295], [7.403, 1.271, 6.427], [0.455, 7.379, 2.032], [8.304, 8.054, 1.821], [4.679, 6.329, 9.872], [6.037, 7.271, 1.927], [2.039, 0.47, 8.002], [3.214, 2.808, 6.997], [5.101, 3.642, 0.356], [2.794, 8.774, 9.228]]}}, "structure_relaxed_by_dft": {"cubic_cell_side_angstrom": 10.589, "positions_angstrom": {"Al": [[10.447, 9.115, 10.374], [1.844, 10.074, 1.571], [7.638, 0.51, 9.286], [9.12, 10.055, 4.43], [7.224, 1.611, 3.515], [4.706, 3.593, 3.285], [7.588, 3.986, 4.729], [8.035, 4.617, 1.444], [0.356, 9.377, 7.001], [0.93, 6.806, 5.119], [4.637, 0.02, 6.361], [8.655, 6.799, 3.871], [9.873, 2.206, 7.731], [2.131, 1.918, 3.996], [4.122, 0.314, 3.187], [6.385, 9.382, 4.039], [1.497, 9.39, 4.168], [4.108, 7.89, 4.777]], "N": [[8.224, 8.606, 3.52], [3.32, 1.109, 7.098], [2.188, 0.234, 3.343], [0.63, 2.974, 3.81], [4.178, 2.22, 10.301], [0.502, 6.174, 9.187], [9.503, 4.865, 0.383], [8.127, 1.6, 7.874], [8.916, 5.881, 7.998], [5.459, 9.221, 7.223], [7.237, 7.54, 6.596], [6.791, 8.601, 1.172], [4.539, 6.736, 6.181], [6.664, 4.841, 6.098], [2.078, 9.357, 7.76], [7.56, 6.364, 2.26], [6.19, 0.26, 2.731], [0.274, 10.562, 0.819], [9.901, 2.438, 1.35], [9.738, 7.908, 1.063], [4.588, 9.739, 4.659], [8.226, 0.268, 0.466], [3.196, 6.994, 9.413], [0.078, 9.662, 5.216], [10.18, 3.336, 9.107], [7.646, 10.245, 5.646], [1.609, 8.558, 10.412], [9.026, 1.0, 3.138]], "O": [[0.42, 0.724, 7.569], [4.463, 4.919, 4.334], [3.949, 9.795, 9.531], [5.337, 7.711, 3.337], [5.926, 0.35, 10.451], [2.428, 3.311, 8.328], [4.33, 4.006, 1.684], [1.355, 8.587, 2.522], [2.092, 1.049, 9.538], [10.475, 6.763, 3.507], [7.754, 9.594, 8.456], [10.084, 8.658, 8.583], [2.146, 2.809, 5.672], [0.174, 7.454, 6.595], [6.716, 3.688, 0.653], [2.315, 7.86, 4.745], [10.145, 3.231, 6.332], [6.396, 3.184, 3.532], [3.88, 2.083, 3.645], [4.301, 3.9, 6.723], [5.742, 6.854, 8.733], [5.051, 6.617, 0.795], [4.688, 4.68, 9.758], [8.752, 5.683, 5.193], [7.921, 2.244, 5.154], [1.426, 6.285, 1.209], [1.606, 3.378, 0.279], [5.775, 1.369, 6.32], [1.204, 5.184, 5.452], [3.662, 10.567, 1.327], [8.697, 3.906, 3.159]], "Si": [[7.851, 5.956, 6.619], [2.563, 2.622, 9.797], [9.551, 0.785, 1.371], [4.269, 0.502, 10.453], [9.809, 2.647, 3.01], [9.749, 4.997, 9.261], [10.194, 7.063, 8.074], [7.18, 9.21, 7.008], [0.733, 3.677, 5.363], [4.976, 5.105, 5.857], [10.523, 3.436, 0.183], [6.769, 10.319, 1.168], [5.551, 7.54, 7.25], [1.679, 6.819, 10.251], [7.367, 1.299, 6.4], [0.451, 7.323, 2.018], [8.262, 8.03, 1.81], [4.675, 6.291, 9.806], [6.001, 7.225, 1.916], [2.034, 0.457, 7.975], [3.199, 2.795, 6.98], [5.104, 3.617, 0.344], [2.785, 8.71, 9.169]]}}, "run_times": ["melt and quench on the learned potential PET-MAD-S 1.6 (with VASP's single points, to correct its pressure), 6 runs (100 to 105 atoms): 6,186 to 6,363 s each on 4 vCPUs (AMD EPYC).", "r²SCAN+rVV10 relaxation in VASP, 6 runs (100 to 105 atoms): 227 to 292 s each on 16 vCPUs (AMD EPYC, Intel Xeon).", "r²SCAN response to a field in VASP, 4 runs (100 to 105 atoms): 391 to 761 s each on 16 vCPUs (AMD EPYC, Intel Xeon).", "r²SCAN+rVV10 force constants in VASP, 4 runs (100 to 105 atoms): 322 to 791 s each on 16 vCPUs (AMD EPYC).", "r²SCAN+rVV10 elastic constants in VASP, 6 runs (100 to 105 atoms): 452 to 882 s each on 16 vCPUs (AMD EPYC, Intel Xeon).", "HSE06 levels in VASP, 4 runs (100 to 105 atoms): 103 to 119 s each on 16 vCPUs (AMD EPYC, Intel Xeon).", "r²SCAN optical spectrum in VASP, 4 runs (100 to 105 atoms): 407 to 554 s each on 16 vCPUs (AMD EPYC, Intel Xeon)."]}